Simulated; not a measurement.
{"formula": "Y2CoRu3", "space_group": "R-3m", "property": "magnetic ground state among collinear orders", "method": {"name": "r²SCAN", "program": "dft", "known_error": "On metals of V to Ni other than oxides and halides in our tests, it told rightly whether a magnet has a net moment or is an antiferromagnet in 82 of 96, made strong magnets' net moments 14% too large on average, and gave moments to 13 of 22 that have no magnetic order. Its competing phases and elements may have used any of our builds. Put on one zero, their energies agreed within 0.13 meV per atom in nine of ten, but about one magnetic run in fifty ended in another state."}, "notes": ["The moments are spins alone, and a site's is that within a sphere whose radius is about 0.4 of its atom's shortest bond.", "Moments that are too large can reverse the polarisation's sign, as they do in iron.", "r²SCAN puts the magnetic metals Cr, Fe and Co too low in energy beside many of their compounds, so one that has been made can seem unstable, most of all where that element is among its competing phases.", "In our tests r²SCAN made most magnetic metals' net moments too large, a few by over half. A weak moment can be several times too large, and even a large one may not be real."], "caution": "Some of these results are doubtful; see the notes after them.", "structure": {"cell": {"a": 5.273, "c": 12.816}, "sites": [["Y", "6c", 0, 0, 0.3756], ["Co", "3a", 0, 0, 0], ["Ru", "9d", 0.5, 0, 0.5]], "relaxed_in": "r²SCAN", "starting_structure": "a calculated one from the Materials Project"}, "values": {"magnetic_order": "ferromagnetic", "kind_of_order_is_decided_in_this_method": true, "net_moment_μB_per_formula_unit": 0.82, "magnetisation_T": 0.093, "site_moments_μB": {"Y": -0.06, "Co": 1.6, "Ru": -0.13}, "spin_polarisation_at_fermi_level_percent": -29, "list_of_orders": [{"order": "parallel spins", "energy_meV_per_magnetic_atom": 0}, {"order": "spins opposed in 1/6 of the Co–Co pairs at 5.24 Å", "energy_meV_per_magnetic_atom": 12.5}, {"order": "spins opposed in 1/3 of the Co–Co pairs at 5.24 Å", "energy_meV_per_magnetic_atom": 28}, {"order": "spins opposed in 2/3 of the Co–Co pairs at 5.24 Å", "energy_meV_per_magnetic_atom": 88}, {"order": "spins opposed in all of the Co–Co pairs at 5.24 Å", "energy_meV_per_magnetic_atom": 152}]}, "ground_state": {"method": "r²SCAN", "program": "dft", "energy_above_hull_meV_per_atom": 12}, "notes_on_the_results": {"notes": ["By their coarse meshes of k-points, the list's energies can be several meV off.", "The polarisation is averaged over about 0.1 eV, and is negative since it favours the minority spin.", "This is the lowest state found from six collinear starts. The list's distances and energies, per Co, are from rougher runs with fewer k-points, on the structure relaxed from parallel spins. With the two compared states relaxed and with the full k-points, the best other state of short period (spins opposed in 1/3 of the pairs at 5.24 Å) lies 29 meV per Co higher. An order that turns over less often, as with two layers up and two down, or unevenly, as with one spin in four, lies closer to parallel spins, at +15.1 meV per Co with the full k-points, but isn't counted as the best other state. The list leaves out the state without moments, which lies at +310."]}}